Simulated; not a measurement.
{"formula": "Cu2TiIn", "space_group": "Fm-3m", "property": "phonon spectrum", "method": {"name": "harmonic phonons by finite displacements in r²SCAN", "program": "The DFT code for the forces and phonopy 4.13 for the interpolation, with our own scripts for the force constants and sums", "known_error": "In our tests on crystals that r²SCAN makes metals without moments, the entropy at 298 K was typically 2% from the measured one and at worst 13% too low (13 crystals), the highest optical frequency at Γ, without any longitudinal shift, typically 4% and at worst 14% (14), and the zone's boundary wasn't tested."}, "notes": ["The force constants are from frozen waves at 6 distinct wavevectors, on a superlattice that is at least 12 Å across.", "The electrons are smeared by 0.15 eV, which weakens any anomaly that comes from the Fermi surface.", "The sums over the modes are given whether or not the crystal survives to each temperature, and leave out anharmonicity, thermal expansion and the electrons' part.", "The k-points can move a metal's low modes far: in our tests a denser mesh raised one by half in one metal, and made a large imaginary one real in another.", "An instability that the Fermi surface causes between the calculated wavevectors could be missed, as could a weak one to a uniform strain.", "The Debye temperature is that of a Debye spectrum with the same mean frequency, and can lie far from the usual one, which rests on the sound waves.", "The dispersion's lines are in the reciprocal axes of the conventional cell, and run from Γ up to the wave that doubles the primitive cell. A point with * is interpolated, which is least sure for the lowest branches, and can make a real mode imaginary."], "structure": {"cell": {"a": 6.198}, "sites": [["Cu", "8c", 0.25, 0.25, 0.25], ["Ti", "4a", 0, 0, 0], ["In", "4b", 0.5, 0.5, 0.5]], "relaxed_in": "r²SCAN", "starting_structure": "a measured one from the Crystallography Open Database"}, "values": {"has_imaginary_modes": false, "highest_frequency_cm-1": 251, "optical_frequencies_at_gamma_cm-1": [138, 138, 138, 181, 181, 181, 221, 221, 221], "frequencies_at_zone_boundary_cm-1": {"X": [49, 49, 129, 143, 147, 147, 148, 158, 158, 221, 251, 251], "L": [77, 77, 110, 113, 113, 121, 179, 190, 190, 209, 225, 225]}, "dispersion_cm-1": {"(ζ, 0, 0)": {"ζ = 0": [0, 0, 0, 138, 138, 138, 181, 181, 181, 221, 221, 221], "ζ = 1/4*": [43, 43, 61, 124, 124, 140, 177, 185, 185, 216, 227, 227], "ζ = 1/2": [72, 72, 106, 108, 108, 145, 164, 184, 184, 212, 240, 240], "ζ = 3/4*": [60, 60, 126, 126, 126, 148, 149, 173, 173, 217, 249, 249], "ζ = 1": [49, 49, 129, 143, 147, 147, 148, 158, 158, 221, 251, 251]}, "(ζ, ζ, 0)": {"ζ = 0": [0, 0, 0, 138, 138, 138, 181, 181, 181, 221, 221, 221], "ζ = 1/4*": [37, 59, 90, 116, 119, 140, 180, 181, 186, 219, 224, 232], "ζ = 1/2": [53, 76, 92, 121, 143, 144, 172, 174, 176, 215, 230, 243], "ζ = 3/4*": [54, 77, 113, 118, 138, 146, 153, 162, 182, 234, 237, 243], "ζ = 1": [49, 49, 129, 143, 147, 147, 148, 158, 158, 221, 251, 251]}, "(ζ, ζ, ζ)": {"ζ = 0": [0, 0, 0, 138, 138, 138, 181, 181, 181, 221, 221, 221], "ζ = 1/8*": [30, 30, 62, 125, 134, 134, 183, 183, 183, 221, 223, 223], "ζ = 1/4*": [54, 54, 97, 124, 126, 126, 174, 186, 186, 221, 227, 227], "ζ = 3/8*": [70, 70, 96, 118, 118, 145, 163, 189, 189, 216, 227, 227], "ζ = 1/2": [77, 77, 110, 113, 113, 121, 179, 190, 190, 209, 225, 225]}}, "density_of_states": {"bin_width_cm-1": 20, "percent_of_modes": [0, 0, 4, 11, 6, 8, 13, 12, 12, 9, 4, 15, 6]}, "mean_frequency_cm-1": 153, "mean_frequency_by_element_cm-1": {"Cu": 136, "Ti": 205, "In": 136}, "debye_temperature_of_the_mean_frequency_K": 294, "widest_gap_cm-1": 14, "branch_groups": [{"branches": 9, "range_cm-1": [0, 195], "kinetic_energy_percent": {"Cu": 60, "In": 30}}, {"branches": 3, "range_cm-1": [209, 251], "kinetic_energy_percent": {"Ti": 73, "Cu": 19}}], "zero_point_energy_meV_per_atom": 28.5, "vibrational_free_energy_meV_per_atom": {"50 K": 28, "100 K": 24, "200 K": 3, "298 K": -28, "600 K": -168, "1000 K": -413}, "vibrational_entropy_J_per_K_mol_atoms": {"50 K": 3.7, "100 K": 12.2, "200 K": 26.1, "298 K": 35.3, "600 K": 52.3, "1000 K": 64.9}, "isochoric_heat_capacity_J_per_K_mol_atoms": {"50 K": 7.8, "100 K": 16.8, "200 K": 22.3, "298 K": 23.7, "600 K": 24.6, "1000 K": 24.8}, "isochoric_specific_heat_at_298_K_J_per_g_K": 0.327, "mean_on_site_force_constant_N_per_m": {"Cu": 78, "Ti": 125, "In": 146}, "rms_displacement_along_one_axis_at_298_K_Å": {"Cu": 0.101, "Ti": 0.077, "In": 0.083}, "rms_displacement_along_one_axis_at_0_K_Å": {"Cu": 0.048, "Ti": 0.044, "In": 0.037}}, "ground_state": {"method": "r²SCAN", "program": "dft", "energy_above_hull_meV_per_atom": 3, "magnetic_order": "none"}, "notes_on_the_results": {"notes": ["The zone's boundary is listed only where a wave doubles the cell. The softest mode there has 60% of its kinetic energy on Cu and 39% on In, and moves the atoms mostly across the wavevector. Cu moves furthest."]}, "run_times": {"this_property": ["r²SCAN single point (4 atoms, 3,456 k-points): 11 s on 4 vCPUs (AMD EPYC).", "r²SCAN single point, 11 runs: from 28 s (4 atoms, 3,456 k-points) to 2.1 min (16 atoms, 864 k-points) on 16 vCPUs (AMD EPYC), summing to 14 min.", "phonopy, phonon spectrum and thermal properties from given force constants (4 atoms): 1 s on 4 vCPUs (AMD EPYC).", "phonopy, phonon density of states from given force constants (4 atoms): 2 s on 4 vCPUs (AMD EPYC).", "phonopy, phonon dispersion from given force constants (4 atoms): 2 s on 4 vCPUs (AMD EPYC).", "Together these used 3.8 vCPU-hours."]}}